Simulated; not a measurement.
{"formula": "K2Pt3PuO12", "space_group": "R-3m", "property": "band gap", "method": {"name": "HSE06, without phonons or spin–orbit coupling", "program": "dft"}, "notes": ["HSE06 exaggerates a metal's splitting of the spins, and can make a half-metal of one that really has no such gap, or no moments.", "The calculation keeps the crystal's symmetry, so it could miss a gap that needs orbitals or charges to order, or atoms to pair.", "Spin–orbit coupling, which is left out, can open a gap in a partly filled 4d or 5d shell.", "The remaining notes are on the crystal's structure and ground state.", "A partly filled 5f shell has several states in r²SCAN, and a calculation can end in one that is up to 0.1 eV per atom above the lowest, with another gap and another ranking of the magnetic orders.", "r²SCAN puts the filled 5f levels of plutonium too high and the empty ones too low, which can close a gap, and then makes its magnetic order unreliable.", "Without a U, r²SCAN can turn an insulating oxide or halide with moments into a metal.", "r²SCAN can give a metal moments that are too large, or that the real one lacks, and can choose the wrong order."], "caution": "Some of these results are doubtful; see the notes after them.", "values": {"band_gap_eV": 0.0, "gap_of_one_spin_eV": 2.56}, "structure": {"cell": {"a": 7.097, "c": 18.421}, "sites": [["K", "6c", 0, 0, 0.3882], ["Pt", "9d", 0.5, 0, 0.5], ["Pu", "3a", 0, 0, 0], ["O", "18h", 0.1332, 0.8668, 0.9383], ["O", "18h", 0.1377, 0.8623, 0.1912]], "relaxed_in": "r²SCAN", "starting_structure": "a calculated one from the Alexandria database"}, "ground_state": {"method": "r²SCAN", "program": "dft", "energy_above_hull_meV_per_atom": 93, "band_gap_eV": 0.0, "band_gap_with_spin_orbit_eV": 0.0, "magnetic_order": "ferrimagnetic", "kind_of_order_is_decided_in_this_method": false}, "notes_on_the_results": {"notes": ["The valence and conduction bands overlap, by at least 0.05 eV.", "It is a half-metal in HSE06: the majority spin has a gap of 2.56 eV, with the Fermi level about 0.9 eV above the gap's lower edge.", "In r²SCAN it is a half-metal too.", "The remaining notes are on the crystal's structure and ground state.", "The ground state's moments on plutonium are the spins alone, without the orbital moments that spin–orbit coupling brings. The real moments on plutonium, and their order, may be quite different, or they may vanish.", "The magnetic order is undecided, since the orders that were compared may have ended in different structures or states.", "Spin–orbit coupling takes the ground state's density of states at the Fermi level from 0.09 to 0.15 per eV per atom."], "on_the_method": {"known_error": "In our tests HSE06 and r²SCAN disagreed on which magnets are half-metals, as on Co₂MnSi and Co₂FeSi, and we have no test of one spin's gap against measurement."}}, "run_times": {"this_property": ["HSE06 single point with band energies (18 atoms, 4×4×4 k-mesh, bands at 2 k-points, spin-polarised): 5.7 min on 16 vCPUs (Intel Xeon).", "HSE06 single point with band energies (18 atoms, 4×4×4 k-mesh, bands at 2 k-points, spin-polarised): 3.2 min on 32 vCPUs (Intel Xeon).", "PBEsol+U single point, 6 runs (18 atoms, 2×2×2 k-mesh, spin-polarised): 16 to 40 s each on 4 vCPUs (Intel Xeon), summing to 3.1 min.", "PBEsol+U search for the lowest filling of the orbitals (18 atoms, 2×2×2 k-mesh, spin-polarised, light settings): 3.4 min on 4 vCPUs (Intel Xeon).", "Together these used 3.7 vCPU-hours."]}}